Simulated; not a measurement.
{"material": "amorphous ZrO₂", "defect": "Gd in place of Zr", "method": "These results are calculated by density functional theory, in the hybrid HSE06 unless a key names another functional. The film is modelled by 6 periodic cells, with no surface, which were chosen from 12 for a low energy and a wide gap. First the learned potential PET-MAD-S 1.6 quenched them from the melt at about 70 K/ps, with springs to keep hot anions from pairing. r²SCAN then aged each by keeping whichever of over 100 local disturbances lowered it, and r²SCAN+rVV10 relaxed it to zero stress. Plain r²SCAN then relaxed its atoms once more. Each site is a random Zr atom of a cell. The film only relaxes about the defect, and isn't melted or annealed with it, so an impurity that was there during growth may be bonded otherwise. Our plane-wave PAW DFT code relaxed each charge at fixed volume and spin, first in r²SCAN (500 eV) from distorted starts and from the neighbouring charges' structures, and then in HSE06 (450 eV) from the best of those, at Γ. Spin–orbit coupling and zero-point motion are left out. Charged cells have Kumagai and Oba's correction, and vertical levels that of Gake et al., both in our own code, with the film's dielectric constants from perturbation theory in r²SCAN, at Γ in one to three of its cells.", "known_error": "In our tests, mostly on vacancies, H and main-group guests in oxides and nitrides, a site's thermodynamic level in HSE06 moved by 0.05 eV in VASP at the same structures (root mean square), by 0.2 in a cell four times as large, and by 0.2 with 60% more starts, which moved a mean of six sites by 0.1. Most hardly moved, and a few by 1 eV or more. Those starts moved HSE06's vertical levels by 0.4 eV, and formation energies in both HSE06 and r²SCAN by 0.2, apart from two sites in Si₃N₄. Where we compared them, HSE06's gaps of such cells lay from about 1.5 eV under measured ones (SiO₂ and AlN) to about 1 over (Nb₂O₅), so whether a level near an edge is in a real film's gap isn't settled.", "check_against_measurements": "In HSE06, eleven vertical levels in amorphous oxides were 0.9 eV from measured absorption, photoemission and detrapping energies (root mean square), which misses our bar of 0.6, though an absorption also has the attraction that these leave out. The error in a change was 1.2 eV, against 2.1 for predicting none. HSE06's thermodynamic levels in two silicate glasses failed against redox potentials in melts: under 80% of pairs were in order, and changes were worse than predicting none. A melt compensates each charge and these cells don't, and the errors follow the defect's charge, by about 1 eV for each unit.", "warnings": ["Where a relaxed state has an unpaired hole on the film's anions, its spin was only tried parallel to the 4f shell's."], "definitions": "A level is the Fermi level at which two relaxed charges are equal in energy, whatever barrier lies between them. A vertical level keeps the atoms of its first charge, and has no attraction between electron and hole. Each method's edges are its own highest filled and lowest empty levels of the same cell with nothing added. They can be tail states, and they and the film's own traps can lie on the miscoordinated atoms that a fast quench leaves. U is the level at which a charge gains an electron less that at which it loses one. It is given only at sites where every carrier is on or beside the defect, and the spin on the Gd changes in both steps with no bond between anions made or broken, so its mean needn't be the difference of the mean levels. A carrier counts as spread if under about half of it lies in a sphere of 15 atoms' volume. So small a cell can't hold a shallow, hydrogen-like state. A state with no unpaired electron is spin-restricted. Each method has its own state of each charge, which is the lowest that it found, except that one with a spread carrier has to be 0.7 eV lower to count, and one with a carrier trapped elsewhere 0.5 eV. Charges that weren't tried can be lower, as the film itself can trap further carriers. A bond is any contact within 0.45 Å of the covalent radii's sum that no third atom bridges at over 80°. Formation energies have the Fermi level at the method's own valence edge, and exchange atoms with hcp Gd and ω-Zr. They leave out what the glass itself gained, where undoing the defect shows a gain. If the Gd held all the change, its formal valence would be the charge plus 4. An atom's spin or share is that in its Voronoi cell.", "charges_tried": ["0", "−1"], "site": "5 of 6", "place_angstrom": [9.62, 4.12, 9.04], "bonds_of_the_Zr_that_was_there_in_r2scan": "O at 2.03, O at 2.03, O at 2.09, O at 2.09, O at 2.10, O at 2.14 Å", "the_host_cells_atoms_by_number_of_bonds_in_r2scan": {"O": {"2": 2, "3": 42, "4": 27, "5": 1}, "Zr": {"5": 1, "6": 13, "7": 16, "8": 6}}, "structure_before_relaxing_made_from_the_r2scan_host": {"lattice_angstrom": [[11.204, 0.225, 0.148], [0.222, 10.818, -0.21], [0.147, -0.21, 11.094]], "positions_angstrom": {"O1": [10.89, 10.2, 6.5], "O2": [0.36, 4.47, 8.98], "O3": [2.7, 1.7, 4.26], "O4": [1.97, 10.28, 7.81], "O5": [10.08, 2.82, 10.54], "O6": [5.48, 2.83, 4.78], "O7": [5.04, 0.45, 3.21], "O8": [6.17, 8.89, 4.09], "O9": [1.92, 9.09, 10.5], "O10": [4.14, 3.15, 9.76], "O11": [0.84, 1.11, 2.37], "O12": [7.77, 1.85, 2.73], "O13": [2.63, 1.55, 0.39], "O14": [1.19, 3.8, 0.32], "O15": [4.67, 7.08, 9.78], "O16": [3.24, 2.9, 6.46], "O17": [1.28, 7.68, 4.29], "O18": [2.52, 5.21, 7.84], "O19": [7.47, 0.06, 6.06], "O20": [2.7, 5.44, 1.47], "O21": [10.28, 1.81, 4.56], "O22": [6.87, 7.38, 0.7], "O23": [0.3, 4.13, 6.04], "O24": [10.19, 2.56, 7.76], "O25": [10.8, 9.93, 1.43], "O26": [4.38, 7.54, 1.71], "O27": [7.12, 6.85, 3.22], "O28": [11.03, 7.25, 10.78], "O29": [4.79, 0.23, 5.97], "O30": [9.69, 4.94, 4.52], "O31": [9.7, 10.87, 9.05], "O32": [9.7, 5.46, 0.85], "O33": [10.07, 2.91, 2.05], "O34": [9.14, 7.84, 1.9], "O35": [2.51, 10.11, 5.38], "O36": [2.15, 5.13, 4.26], "O37": [9.0, 8.88, 10.55], "O38": [9.23, 0.97, 0.76], "O39": [6.36, 2.26, 7.9], "O40": [8.51, 8.19, 6.68], "O41": [6.8, 10.05, 9.03], "O42": [8.43, 10.26, 3.4], "O43": [9.81, 7.74, 4.38], "O44": [4.18, 0.34, 8.48], "O45": [7.2, 5.64, 5.64], "O46": [0.42, 6.78, 6.59], "O47": [3.89, 7.79, 4.62], "O48": [4.35, 9.53, 10.66], "O49": [1.83, 1.82, 8.64], "O50": [10.95, 10.18, 3.94], "O51": [1.6, 7.66, 1.62], "O52": [2.91, 10.03, 2.82], "O53": [8.48, 4.42, 7.31], "O54": [7.82, 2.66, 5.45], "O55": [4.72, 5.53, 3.45], "O56": [4.66, 5.13, 5.95], "O57": [5.74, 7.42, 6.9], "O58": [7.32, 7.23, 9.29], "O59": [0.99, 1.46, 6.32], "O60": [2.79, 7.69, 7.61], "O61": [0.53, 0.34, 10.2], "O62": [7.14, 1.96, 10.75], "O63": [0.31, 8.46, 8.47], "O64": [6.81, 9.99, 0.74], "O65": [9.6, 6.25, 8.82], "O66": [7.54, 4.67, 2.09], "O67": [2.15, 6.25, 10.26], "O68": [5.98, 4.94, 8.21], "O69": [3.77, 3.03, 2.38], "O70": [11.19, 6.23, 2.79], "O71": [7.97, 4.44, 10.28], "O72": [5.27, 4.54, 0.44], "Zr73": [6.42, 3.89, 6.37], "Zr74": [3.07, 7.94, 0.08], "Zr75": [6.74, 1.24, 4.27], "Zr76": [5.82, 5.89, 1.76], "Zr77": [6.13, 8.51, 10.31], "Zr78": [8.42, 3.24, 0.89], "Zr79": [3.2, 1.03, 2.34], "Zr80": [0.26, 2.06, 0.53], "Zr81": [7.96, 0.06, 10.62], "Zr82": [11.11, 0.8, 8.26], "Zr83": [11.08, 8.49, 2.81], "Zr84": [0.84, 6.49, 8.65], "Zr85": [8.92, 6.85, 10.73], "Zr86": [10.99, 9.47, 10.43], "Zr87": [6.07, 3.49, 9.68], "Zr88": [9.68, 0.8, 2.75], "Zr89": [4.27, 6.28, 7.85], "Zr90": [3.67, 3.69, 4.51], "Zr91": [6.09, 0.3, 7.6], "Zr92": [0.67, 5.75, 0.69], "Zr93": [7.34, 8.83, 2.36], "Zr94": [0.93, 0.61, 4.47], "Zr95": [1.55, 3.49, 7.53], "Zr96": [9.26, 9.5, 5.44], "Zr97": [7.84, 6.55, 7.5], "Zr98": [3.29, 3.73, 0.51], "Zr99": [2.96, 0.88, 6.88], "Zr100": [2.69, -0.08, 9.9], "Zr101": [9.7, 3.31, 5.79], "Zr102": [1.42, 8.63, 6.53], "Zr103": [9.01, 5.92, 2.86], "Zr104": [5.75, 6.85, 4.9], "Zr105": [2.85, 6.77, 3.14], "Zr106": [4.32, 9.78, 4.24], "Zr107": [0.25, 5.83, 4.84], "Gd108": [9.62, 4.12, 9.04]}}, "gap_in_hse06_ev": 5.26, "gap_in_r2scan_ev": 4.09, "levels": [{"charges": "0/−1", "above_valence_edge_in_hse06_ev": 0.85, "below_conduction_edge_in_hse06_ev": 4.41, "above_valence_edge_in_r2scan_ev": 0.16, "notes_on_hse06": ["Here the spin changes on the atoms beside the Gd, and hardly on the Gd itself."]}], "vertical_levels": [{"from_charge": "0", "to_charge": "−1", "above_valence_edge_in_hse06_ev": 2.41, "below_conduction_edge_in_hse06_ev": 2.85}], "states_in_hse06": [{"charge": "0", "unpaired_electrons": 8, "carriers": "on or beside the defect", "lowest_of_the_charges_tried_at_fermi_levels": "below 0.85 eV", "formation_energy_in_r2scan_ev": 3.55, "bonds_of_the_added_Gd": "O at 2.18, O at 2.21, O at 2.23, O at 2.23, O at 2.25, O at 2.31 Å", "atoms_with_most_spin": [{"atom": "Gd108", "spin": 6.98}, {"atom": "O5", "spin": 0.52, "from_the_added_atom_angstrom": 2.2, "bonds": "Zr at 2.12, Zr at 2.14, Gd at 2.23 Å"}, {"atom": "O38", "spin": 0.41, "from_the_added_atom_angstrom": 4.2, "bonds": "Zr at 2.10, Zr at 2.15, Zr at 2.46, Zr at 2.51, Zr at 2.71 Å"}], "other_minima": [{"uncorrected_energy_over_this_in_hse06_ev": -0.25, "unpaired_electrons": 8, "carriers": "some trapped elsewhere in the film"}, {"uncorrected_energy_over_this_in_hse06_ev": 0.1, "unpaired_electrons": 8}], "unpaired_electrons_tried_in_either_method": [8], "starts": {"HSE06": 4, "r²SCAN": 9}, "largest_force_ev_per_angstrom": 0.039, "relaxed_positions_of_atoms_that_moved_over_0.15_angstrom": {"O5": [9.93, 2.54, 10.69], "O24": [10.11, 2.4, 7.65], "O60": [3.04, 7.79, 7.39], "O71": [7.8, 4.41, 10.47], "Zr78": [8.27, 3.2, 1.04], "Zr84": [0.65, 6.4, 8.66]}}, {"charge": "−1", "unpaired_electrons": 7, "carriers": "on or beside the defect", "lowest_of_the_charges_tried_at_fermi_levels": "above 0.85 eV", "formation_energy_in_r2scan_ev": 3.7, "correction_included_in_hse06_ev": 0.01, "bonds_of_the_added_Gd": "O at 2.16, O at 2.19, O at 2.23, O at 2.24, O at 2.25, O at 2.31 Å", "atoms_with_most_spin": [{"atom": "Gd108", "spin": 6.96}], "unpaired_electrons_tried_in_either_method": [7], "starts": {"HSE06": 2, "r²SCAN": 10}, "largest_force_ev_per_angstrom": 0.017, "relaxed_positions_of_atoms_that_moved_over_0.15_angstrom": {"O5": [10.01, 2.69, 10.71], "O10": [4.09, 3.31, 9.76], "O24": [10.09, 2.41, 7.65], "O38": [9.07, 0.87, 0.85], "O60": [3.03, 7.81, 7.4], "O71": [7.8, 4.41, 10.44], "O72": [5.26, 4.41, 0.55], "Zr78": [8.32, 3.12, 0.96], "Zr84": [0.67, 6.43, 8.64]}}]}